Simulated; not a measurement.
{"series": "decomposition of an adsorbed fragment, as the crystal changes (reaction: PCl₂* → PCl* + Cl*; face: (001)-2×1; cover of the other sites: none; other atom's group: Cl; strain: that of growth on Si; at the two atoms of one dimer (Si–PCl₂ and Si–Cl))", "what_changes": "the crystal", "about": "These values are gathered from the members' own records, and the series may have further members that aren't given here. A pair of members is compared in the methods that have both. The methods disagree on it if two put it in opposite orders, each by more than any stated margin, and it's otherwise too close to tell if one is within that margin. Signs are counted likewise. A percentage is null where the mean size is within the margin. Agreement between methods doesn't show that they're right.", "quantities": [{"quantity": "the barrier from the lowest earlier minimum on the surface to the saddle, in eV"}, {"quantity": "the largest rise on the whole way from the reactants to the products, any desorption included, in eV"}, {"quantity": "the reaction energy, in eV", "methods_and_checks": ["Plane-wave PAW DFT on slabs in the DFT code, with no zero-point terms. A learned potential proposed the structures, r²SCAN+rVV10 converged them, and any other method is a single point on those. This sort of step missed our check against measurements. Against a barrier that we estimated from the measured lifetime of SiH₃ on Si(001) and an assumed prefactor, with zero-point terms added and the lowest of our mechanisms, r²SCAN+rVV10 was 0.34 eV too low (36% of its size). On the same structures the error was 0.34 eV (37%) in HSE06-D3(BJ), 0.53 eV (56%) in rev-vdW-DF2, 0.40 eV (43%) in RPBE. RPBE has no dispersion term, so can put a state that dispersion binds, as it does a large adsorbed molecule, far too high. The methods' agreement is therefore also counted without it."], "members": [{"member": "Si", "note": "Its own record lists a doubt. In one of its states a bare dimer is flat, and the methods disagree on what that costs.", "r²SCAN+rVV10": -1.33, "HSE06-D3(BJ)": -1.24, "rev-vdW-DF2": -1.14, "RPBE": -1.29}, {"member": "Si₀.₅Ge₀.₅", "note": "Its own record lists a doubt.", "r²SCAN+rVV10": -0.92, "HSE06-D3(BJ)": -0.83, "rev-vdW-DF2": -0.78, "RPBE": -0.83}], "agreement": {"margin": 0.03, "all methods but RPBE": {"on_each_member's_sign": {"agree": 2, "disagree": 0}, "on_each_pair's_order": {"agree": 1, "disagree": 0}}, "all methods": {"on_each_member's_sign": {"agree": 2, "disagree": 0}, "on_each_pair's_order": {"agree": 1, "disagree": 0}}, "HSE06-D3(BJ) against r²SCAN+rVV10": {"on_each_member's_sign": {"agree": 2, "disagree": 0}, "on_each_pair's_order": {"agree": 1, "disagree": 0}, "mean_difference": 0.09, "mean_absolute_difference_as_percent_of_the_mean_size": 8.0, "mean_absolute_difference_in_changes_between_members_as_percent_of_their_mean_size": 0.0}, "rev-vdW-DF2 against r²SCAN+rVV10": {"on_each_member's_sign": {"agree": 2, "disagree": 0}, "on_each_pair's_order": {"agree": 1, "disagree": 0}, "mean_difference": 0.165, "mean_absolute_difference_as_percent_of_the_mean_size": 14.7, "mean_absolute_difference_in_changes_between_members_as_percent_of_their_mean_size": 12.2}, "RPBE against r²SCAN+rVV10": {"on_each_member's_sign": {"agree": 2, "disagree": 0}, "on_each_pair's_order": {"agree": 1, "disagree": 0}, "mean_difference": 0.065, "mean_absolute_difference_as_percent_of_the_mean_size": 5.8, "mean_absolute_difference_in_changes_between_members_as_percent_of_their_mean_size": 12.2}}}]}